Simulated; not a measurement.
{"formula": "Rb2MnU3O11", "space_group": "R-3c", "property": "relaxed structure and formation energy", "method": {"name": "r²SCAN+U (U = 1.7 eV on Mn and 1 eV on uranium)", "program": "dft", "known_error": "On oxides and halides of Ce and uranium in our tests, it missed measured formation enthalpies by 0.04 eV per atom on average."}, "notes": ["A learned potential took the relaxation's first steps, and DFT finished it. No distortion of lower symmetry was looked for, except any that an order of spins or orbitals brings, so the crystal may be unstable against one.", "The values with spin–orbit coupling rest on a further run, with no atom moved and the spins started along c. All the others leave it out.", "The hull is built from a list of measured and predicted phases of these elements, in the same method. Most of those were relaxed by a learned potential and then loosely by DFT, which in a few left the potential's cell as it was.", "The energies of the metals with a U, and of O₂, F₂ and Cl₂, each have a shift that is fitted to measured formation enthalpies.", "A label such as O1 counts that element's sites, in the structure's order.", "The formation energy is relative to bcc Rb, Mn's fitted energy, uranium's fitted energy and O₂'s fitted energy.", "Our list of phases has no other structure of this formula, so none was compared.", "Uranium has no stable isotope, so this crystal is radioactive.", "The formation energy isn't corrected for spin–orbit coupling.", "In our tests on oxides of divalent Mn or Ni, the gap in r²SCAN with a U was mostly too narrow, by up to 1.8 eV.", "With spin–orbit coupling a gap in r²SCAN+U is usually too narrow, so it needn't be nearer the real one than the gap without.", "r²SCAN+U can choose the wrong magnetic order, or give one to a crystal that really has none."], "caution": "Some of these results are doubtful; see the notes after them.", "values": {"formation_energy_eV_per_atom": -2.963, "energy_above_hull_meV_per_atom": 0, "band_gap_eV": 1.9, "gap_is_direct": false, "least_direct_gap_eV": 1.93, "density_g_per_cm3": 7.24, "volume_Å3_per_atom": 15.05, "magnetic_order": "ferromagnetic", "kind_of_order_is_decided_in_this_method": true, "net_moment_μB_per_formula_unit": 5.0, "band_gap_with_spin_orbit_eV": 1.51, "dimensions_of_bonding": 3, "is_polar": false, "nearest_neighbours_Å": {"U–O": 1.91, "Mn–O": 2.2, "Rb–O": 2.86}, "neighbours": {"Rb": "10 O (7 at 2.86 to 2.93 and 3 at 3.38 Å)", "Mn": "6 O at 2.20 Å [MnO₆ octahedron]", "U": "7 O (2 at 1.91, 4 at 2.23 and 1 at 2.62 Å, the nearest two 172° apart) [distorted UO₇ pentagonal bipyramid]", "O1": "3 U at 2.23 Å and 1 Rb at 2.93 Å", "O2": "3 U (2 at 2.23 and 1 at 2.62 Å, the nearest two 156° apart) and 2 Rb at 3.38 Å", "O3": "1 U at 1.91 Å, 1 Mn at 2.20 Å and 2 Rb at 2.86 and 2.89 Å"}, "shortest_distances_of_other_pairs_Å": {"U–U": 3.78, "Mn–U": 3.82, "Rb–U": 3.84, "Rb–Mn": 3.97, "Rb–Rb": 3.99}, "lowest_mixture_of_other_formulas": [{"formula": "Rb2U2O7", "space_group": "Imma", "share_of_atoms": 0.647, "formation_energy_eV_per_atom": -3.013, "structure_is_by_analogy": true}, {"formula": "U2O5", "space_group": "C2/c", "share_of_atoms": 0.206, "formation_energy_eV_per_atom": -3.477, "structure_is_by_analogy": true}, {"formula": "Mn2O3", "space_group": "Pbca", "share_of_atoms": 0.147, "formation_energy_eV_per_atom": -2.018, "structure_is_from": "the Materials Project"}], "energy_above_that_mixture_meV_per_atom": -1}, "measured": ["Measured at an unlisted temperature: a = 6.841 Å and c = 37.552 Å (Read et al., Inorganic Chemistry, 2015; COD 4343628). The relaxed volume is 0.9% larger. In the measured cell, the relaxed fractional coordinates put every atom within 0.02 Å of its measured place.", "Measured: volume 14.92 Å³/atom (296 K, diffraction)."], "structure": {"cell": {"a": 6.861, "c": 37.662}, "sites": [["Rb", "12c", 0, 0, 0.1729], ["Mn", "6b", 0, 0, 0], ["U", "18e", 0.3672, 0, 0.25], ["O", "12c", 0, 0, 0.0953], ["O", "18e", 0.7486, 0, 0.25], ["O", "36f", 0.0225, 0.2734, 0.5336]], "relaxed_in": "r²SCAN+U (U = 1.7 eV on Mn and 1 eV on uranium)", "before_relaxation": {"source": "a measured one from the Crystallography Open Database", "space_group": "R-3c", "cell": {"a": 6.841, "c": 37.552}, "sites": [["Rb", "12c", 0, 0, 0.1732], ["Mn", "6b", 0, 0, 0], ["U", "18e", 0.3681, 0, 0.25], ["O", "12c", 0, 0, 0.0952], ["O", "18e", 0.7462, 0, 0.25], ["O", "36f", 0.0243, 0.2744, 0.5337]]}}, "notes_on_the_results": {"notes": ["Through its 6 O, Mn shares corners with 6 U. Through its 7 O, U shares edges with 4 U, and corners with 2 Mn and 2 U. That count leaves out Rb.", "The Rb₂U₂O₇ in the mixture lies 8 meV per atom below a measured form, which is in space group P2_1/c (COD 1529012).", "The relaxed crystal is itself among the listed phases, one from the Materials Project, and the Materials Project or the COD lists a sample in its space group.", "Occupations of the d and f shells' natural orbitals, out of 1 for each spin, with U = 1.7 eV on Mn and 1 eV on uranium: Mn, majority 1.00 × 3, 0.98 × 2 and minority 0.08 × 2, 0.02 × 3; U, majority 0.46, 0.22, 0.21, 0.17, 0.12, 0.09, 0.04 and minority 0.43, 0.21, 0.20, 0.16, 0.12, 0.08, 0.04.", "The band gap is indirect, from Γ to a point near k = (0.33, 0.33, 0). Both edges of the gap belong to the majority spin. The least direct gap within one spin lies at Γ. Here k is in the reciprocal axes of the conventional cell.", "Its band edges weren't searched for again with spin–orbit coupling, so its gap with that may be too wide."]}, "run_times": {"relaxation_and_ground_state": ["The learned potential PET-OMat, first guess at the structure, which DFT may not use (34 atoms): 12 s on 4 vCPUs (AMD EPYC).", "r²SCAN+U single point, 2 runs (34 atoms, 25 k-points, spin-polarised): 38 s (light settings) and 66 s on 4 vCPUs (AMD EPYC).", "r²SCAN+U single point, 11 runs (spin-polarised): from 20 s (34 atoms, 25 k-points, light settings) to 9.1 min (136 atoms, 8 k-points, light settings) on 16 vCPUs (AMD EPYC), summing to 21 min.", "r²SCAN+U single point, 2 runs (spin-polarised): 2.7 min (68 atoms, 64 k-points) and 20 min (136 atoms, 32 k-points) on 32 vCPUs.", "r²SCAN+U relaxation (34 atoms, 25 k-points, spin-polarised, 8 steps): 1.7 min on 16 vCPUs (AMD EPYC).", "r²SCAN+U single point with band energies, 3 runs (34 atoms, spin-polarised): from 33 s (16 k-points, bands at 11 k-points) to 73 s (128 k-points, bands at 27 k-points) on 16 vCPUs (AMD EPYC), summing to 2.8 min.", "r²SCAN+U+SOC single point with band energies (34 atoms, 16 k-points, bands at 11 k-points): 4.6 min on 16 vCPUs (AMD EPYC).", "Together these used 20 vCPU-hours."]}}